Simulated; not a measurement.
{"step": "SiH2SiH2* → 2 SiH2*", "face": "C49-TiSi₂(021)", "about": "Part of a network of reactions for the thermal atomic layer deposition of TiSi2 on itself. The slab was cut from the crystal at rev-vdW-DF2's lattice (a = 3.537, b = 13.585, c = 3.572 Å), and is 8.6 Å thick, with its lowest 56% of atoms held and Si outermost. In rev-vdW-DF2 it had the lowest surface energy, by only 0.1%, of 34 endings of 9 low-index faces that aren't polar, each in its smallest cell, at chemical potentials midway between those of the film's equilibria with its two neighbouring solids. In rev-vdW-DF2's tests of this slab with Cl, CO and an adatom, a finer k-mesh than the energies' moved an energy of adsorption by up to 0.010 eV (0.7%), a wider cell (where the site was the same) by 0.01 eV (0.8%), and more held layers by 0.04 eV (3.3%), where the percentages are of those energies' mean size. By rev-vdW-DF2's static energies this ending would take up more Si even at the film's Si-poor limit, so a lone fragment here binds to a face that would probably be partly covered. The solid TiSi2 of a cycle's reactions is the usual form, against which this one's static energy is -0.015 eV an atom in rev-vdW-DF2. The film is taken to be this form of the crystal, though it may grow in another, or be amorphous.", "method": "Plane-wave PAW DFT in our DFT code. rev-vdW-DF2 made the structures and vibrations, from starts that learned potentials proposed, and r²SCAN+rVV10, optB88-vdW and RPBE are single points on those structures. optB88-vdW is close kin to rev-vdW-DF2, so their agreement shows little, and RPBE has no dispersion, so it binds large fragments too weakly. A star marks what is adsorbed. Each fragment is alone in its cell on a clean face, where a film that grows is crowded and rough. Energies are electronic, with no zero-point energy unless they say so. The slab is Ti30Si60, with its lowest 50 atoms held, in a cell of 1.36 nm² by 25 Å, with a dipole correction. Its k-mesh is 2×2 shifted for structures and 3×3 for energies, which are extrapolated from a Gaussian smearing of 0.2 eV. Each energy had a search for lower electronic states. rev-vdW-DF2's also tested for a magnet, and the other methods have spin only where it found one. Wavenumbers are with the slab held still, so by the reduced mass the stretch of a bond to one of its atoms is too low, by up to about half where that atom is much the lighter. Reactants and products are each at their lowest found, and apart, from runs that aren't among those timed here. Atoms count as bonded within 1.22 times the sum of their covalent radii plus 0.1 Å, and hollows of different stacking aren't told apart.", "search": "The learned potential PET-MAD began 18 scans and 40 guesses with the bonds half made, and refined the lowest, which it also tried at 24 other places. Another learned potential climbed from 32 copies of the lowest tops. DFT tried 2 of the lowest paths, and a lower one may exist. Moves between sites and conformers are taken to be faster than the step. One calculator jumped between all these structures, which is the likely cause of any warning on its trajectory's energy.", "known_errors": ["Against 15 barriers of small molecules on Ru, Rh, Ir and NiAl, derived from measurements (three are those of functionals that match molecular beams, one of them RPBE), the mean absolute error was 0.41 eV (46% of the mean size) in rev-vdW-DF2, 0.50 (55%) in r²SCAN+rVV10, 0.35 (39%) in optB88-vdW and 0.16 (18%) in RPBE. On average rev-vdW-DF2 put the 7 from the gas 0.56 eV (77%) too low, the 5 splittings on the surface 0.29 eV (31%) too low and the 3 recombinations 0.28 eV (22%) too high. In rev-vdW-DF2, 29 differences between them of over 0.2 eV (0.87 on average) were 58% off, and 86% had the right sign. So rev-vdW-DF2 missed our pass mark (0.2 eV and 25%, with differences under 50% off and 85% right in sign). RPBE met it. Trends between faces are barely tested. No measured case had a halogen, a precursor or a large ligand, or was on Mo or a silicide.", "A random 162 steps were searched again on PET-MAD alone, about three times as hard and from another seed. In rev-vdW-DF2 its top was over 0.1 eV lower (about 14% of a typical barrier) in 24, and that much higher in 11. Only 10 of the lower ones were converged saddles that lead to the products, and those were at most 0.5 eV lower.", "As a test of the program alone, VASP made r²SCAN+rVV10 single points on the same structures for 1099 steps of smaller fragments without spin. Its barriers differed from our DFT code's by a mean 0.004 eV (0.6% of their mean size), and by at most 0.03."], "outcome": "The top is a saddle that was converged on DFT's forces, with a negative curvature along its mode. DFT relaxations from its two sides gave the structures before and after it. Those could stop at 0.05 eV/Å, so either may be a shelf and no true minimum. The Si–Si distance is already 3.11 Å in the minimum before this saddle, which is past what counts as a bond. ", "top_above_the_reactants_eV": {"r²SCAN+rVV10": 0.87, "optB88-vdW": 0.81, "RPBE": 0.8}, "reaction_energy_eV": {"rev-vdW-DF2": 0.49, "r²SCAN+rVV10": 0.35, "optB88-vdW": 0.54, "RPBE": 0.53, "range": "0.19 eV, 40% of their mean size (0.19 eV without RPBE)", "signs": "agree"}, "rates": {"about": "By transition-state theory, at kT/h over the highest in free energy of the top and the two sides, with no tunnelling, diffusion or count of equivalent paths. Where two fragments meet, a constant is per site, and is to be multiplied by both coverages. The adsorbate's atoms vibrate harmonically on a rigid slab, with imaginary modes and those under 50 cm⁻¹ raised to that, which understates the entropy of what is loosely bound.", "°C": [200, 300, 400], "forward": {"rev-vdW-DF2_zero_point_change_to_the_top_eV": -0.05, "rev-vdW-DF2_prefactor_over_the_top_at_300_°C_per_s": "8.1e+12", "log10_rate_constant_per_s": {"rev-vdW-DF2": [6.1, 7.3, 8.2], "r²SCAN+rVV10": [4.1, 5.7, 6.8], "optB88-vdW": [4.8, 6.2, 7.3], "RPBE": [4.9, 6.3, 7.3], "range": [2.0, 1.6, 1.4], "range_without_RPBE": [2.0, 1.6, 1.4]}}, "backward": {"rev-vdW-DF2_zero_point_change_to_the_top_eV": -0.01, "rev-vdW-DF2_prefactor_over_the_top_at_300_°C_per_s": "7.9e+12", "log10_rate_constant_per_s": {"rev-vdW-DF2": [11.0, 11.3, 11.6], "r²SCAN+rVV10": [7.4, 8.4, 9.1], "optB88-vdW": [10.2, 10.7, 11.1], "RPBE": [10.2, 10.7, 11.1], "range": [3.6, 2.9, 2.5], "range_without_RPBE": [3.6, 2.9, 2.5]}}}, "in_rev-vdW-DF2": {"apart": {"SiH2SiH2*": "Si to 1 Si and 1 Ti (×2); H to 1 Ti (×2)", "SiH2*": "Si to 2 Si and 2 Ti; H to 1 Ti"}, "along_the_path": {"before": {"eV_against_the_top_on_the_structures_mesh": -0.02, "parting_Si1–Si4_Å": 3.11, "bonded": "Si to 1 Si and 2 Ti (×2); H to 1 Ti (×2)"}, "top": {"eV_against_the_top_on_the_structures_mesh": 0.0, "parting_Si1–Si4_Å": 3.27, "bonded": "Si to 1 Si and 2 Ti (×2); H to 1 Ti (×2)"}, "after": {"eV_against_the_top_on_the_structures_mesh": -0.08, "parting_Si1–Si4_Å": 3.64, "bonded": "Si to 1 Si and 2 Ti; H to 1 Ti (×2); Si to 4 Si and 2 Ti"}}, "at_the_top": {"bonds_to_the_slab_Å": {"Si1–Si(s)": [2.32], "Si1–Ti(s)": [2.54, 2.77], "H3–Ti(s)": [1.94], "Si4–Si(s)": [2.43], "Si4–Ti(s)": [2.57, 2.61], "H6–Ti(s)": [1.89]}, "own_bonds_Å": {"Si1–H2": 1.5, "Si1–H3": 1.6, "Si4–H5": 1.5, "Si4–H6": 1.62}, "bader_charge_e": -0.61, "bader_charges_e": {"Si1": 0.94, "H2": -0.61, "H3": -0.64, "Si4": 0.92, "H5": -0.61, "H6": -0.62}, "work_function_eV": {"clean": 4.95, "with_it": 4.73}, "d_band_centre_of_the_bonded_atoms_when_clean_eV": 1.01, "largest_move_of_a_slab_atom_Å": 0.42, "wavenumbers_cm-1": "93 165 165 203 287 301 336 458 474 543 562 601 1206 1282 1422 1541 2123 2128", "structure_Å": "Si1 0.00 0.00 0.94; H2 -0.19 -0.07 2.43; H3 0.82 -1.37 0.80; Si4 -2.64 1.92 0.84; H5 -2.71 1.69 2.32; H6 -3.64 3.20 0.84; Ti(s) 1.53 -1.25 -1.00; Ti(s) -1.15 1.04 -1.06; Si(s) 1.57 1.50 0.12; Ti(s) -3.75 3.36 -1.04; Si(s) -1.05 3.62 0.11"}}, "doubts": ["Some of these results are doubtful; see the notes after them."], "notes_on_the_results": {"doubts": ["On a rigid slab the saddle has no imaginary mode, so its lowest one is left out of the rates."]}, "run_times": ["a search for a fragment's poses with the learned potential PET-MAD (96 atoms): 168 s on 16 vCPUs (AMD EPYC).", "a search for a step's saddles with the learned potential PET-MAD (96 atoms): 886 s on 16 vCPUs (AMD EPYC).", "rev-vdW-DF2 search for a saddle and its ends in our DFT code, with the learned potential PET-MAD choosing the steps, 5 runs (96 atoms): 211 to 420 s each on 16 vCPUs (AMD EPYC, Intel Xeon).", "rev-vdW-DF2 relaxation of a slab in our DFT code (90 atoms): 52 s on 16 vCPUs (Intel Xeon).", "rev-vdW-DF2 single point on a slab in our DFT code, with a search for lower electronic states, 3 runs (90 to 96 atoms): 31 to 283 s each on 16 vCPUs (AMD EPYC, Intel Xeon).", "r²SCAN+rVV10 single point on a slab in our DFT code, with a search for lower electronic states, 2 runs (90 to 96 atoms): 119 to 364 s each on 16 vCPUs (AMD EPYC, Intel Xeon).", "optB88-vdW single point on a slab in our DFT code, with a search for lower electronic states, 2 runs (90 to 96 atoms): 33 to 92 s each on 16 vCPUs (AMD EPYC, Intel Xeon).", "RPBE single point on a slab in our DFT code, with a search for lower electronic states, 2 runs (90 to 96 atoms): 44 to 146 s each on 16 vCPUs (AMD EPYC, Intel Xeon).", "searches for saddles and their ends with a learned potential, and not DFT (96 atoms): 16 s on one shared H100.", "rev-vdW-DF2 force constants of an adsorbate by finite differences in our DFT code (96 atoms): 642 s on 16 vCPUs (AMD EPYC)."]}